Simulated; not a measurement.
{"formula": "LiCuNiF6", "space_group": "P4_2nm", "property": "band gap", "method": {"name": "HSE06, without phonons or spin–orbit coupling", "program": "dft", "known_error": "In our tests on 44 magnetic insulators of 3d metals, HSE06 missed the measured gap, mostly an edge of absorption, by 0.7 eV on average, and was usually too wide."}, "notes": ["The least direct gap is taken within one spin.", "The remaining notes are on the crystal's structure and ground state.", "r²SCAN+U can choose the wrong magnetic order, or give one to a crystal that really has none."], "values": {"band_gap_eV": 2.23, "gap_type": "between opposite spins", "valence_top_at": "A", "conduction_bottom_at": "A", "least_direct_gap_eV": 2.63, "least_direct_gap_at": "A", "sizes_of_the_largest_moments_within_atomic_spheres_μB": {"Ni": 1.71, "Cu": 1.28}}, "structure": {"cell": {"a": 4.581, "c": 8.941}, "sites": [["Li", "2a", 0, 0, 0], ["Cu", "2a", 0, 0, 0.3329], ["Ni", "2a", 0, 0, 0.6694], ["F", "4c", 0.1921, 0.1921, 0.4943], ["F", "4c", 0.195, 0.195, 0.1749], ["F", "4c", 0.2068, 0.2068, 0.8318]], "relaxed_in": "r²SCAN+U (U = 2.4 eV on Ni)", "starting_structure": "a calculated one from the Alexandria database"}, "ground_state": {"method": "r²SCAN+U", "program": "dft", "energy_above_hull_meV_per_atom": 0, "band_gap_eV": 1.29, "magnetic_order": "ferrimagnetic"}, "notes_on_the_results": {"notes": ["The valence top is in the spin of the positive moments, and the conduction bottom in the other."]}, "run_times": {"this_property": ["HSE06 single point with band energies (18 atoms, 75 k-points, bands at 8 k-points, spin-polarised): 96 s on 16 vCPUs (Intel Xeon)."]}}